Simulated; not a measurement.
{"conductor": "Al (fcc)", "boundary": "Σ3 (111)[1-10] symmetric tilt boundary (the coherent twin)", "disorientation_deg": 60.0, "guest": "Mg", "series": ["The resistance that guests add to the Σ3 (111)[1-10] symmetric tilt boundary of Al (fcc)", "The resistance that Mg adds to conductors' grain boundaries"], "method": "Landauer transmission at zero bias between two semi-infinite perfect crystals, from plane-wave PAW DFT in our DFT code, in r²SCAN, PBEsol and LAK (the meta-GGA of Lebeda, Aschebrock and Kümmel), all on one structure. The junction's potential comes from a slab of 46 atoms, with about 15 Å or more of each crystal, k-points that span 38 Å or more, a Gaussian smearing of 0.1 eV and no search for lower electronic states. Each crystal's potential comes from a bulk run of its own. The plane waves fade out smoothly around 300 eV in r²SCAN, 300 eV in PBEsol and 570 eV in LAK. The conductance per area, G, is averaged over the electrons' energies at 300 K, with the atoms at rest, and is summed over 2,187 inequivalent k-points in r²SCAN, which the program refined. With G₁ and G₂ the perfect crystals' ballistic conductances, the specific resistance is 1/G − (1/G₁ + 1/G₂)/2, a formula that takes the arriving electrons' directions to be randomised. 1 fΩ m² is 10⁻¹⁵ Ω m². Those sizes and methods are of the cell with 7.24 guests per nm². The clean boundary has the same cutoffs, in its own repeat.", "structure_found_by": "The clean boundary is flat, ordered and at 0 K. 4,520 trials on interatomic potentials, ranked by the learned potential PET-MAD, proposed its forms. r²SCAN relaxed the best in a periodic bicrystal, whose boundaries are about 14 Å apart, and this is the lowest that ended soundly, or the simplest that ties with it. It was then set between two perfect crystals at r²SCAN's lattice, which were held at the offset of that bicrystal's grains, and r²SCAN relaxed the 21 Å between them again, in a slab with about 7 Å or more of each. At 1.21 guests per nm², a learned potential proposed the guest's sites, r²SCAN relaxed 2 of them, and the lowest sound one was taken. Each denser cell starts from that site in a smaller repeat, with no new search, so it needn't be the lowest form at its coverage, and whether it would form wasn't calculated. Every cell was relaxed as a bicrystal with guests at one of its two boundaries, whose grains could part and slide, and then between perfect crystals as the clean one was. The guests are an ordered array, and not a random one. The dilute guest had no moment over 0.1 μB, so no cell has spin.", "tests": "On 15 ordered grain boundaries in 11 conductors, 25 Å of each crystal in the slab changed the resistance by at most 0.5%. Relaxing a region about 10 Å thicker around each of those boundaries changed its resistance by at most 2%. As a second code, SIESTA with TBtrans repeated 200 of our smaller ordered boundaries in PBEsol, on the same structures and by the same formula. Of those, 95 had a guest, and 183 were drawn at random. It gave no result on 2 more. Our DFT code's whole resistance differed from SIESTA's by a median 1.3%, and by at most 20%. In seven null tests, in which the guest was the host's own atom in a shaken supercell, the resistance came within 1.5% of the clean boundary's, and our margin for a real change is twice that. Without the refined run, what the guests add in the main method moved by a median 0.2% of the clean boundary's resistance, and by at most 3%, in 51 cells of 19 cases. A null test at copper's coherent twin was then 3.6% off, so without that run the margin is 7% at a boundary that reflects under a tenth.", "lab_check": "We found no usable measurement of what a known amount of an impurity adds to a boundary's resistance. On elemental metals' clean boundaries this method missed its lab check, as in earlier studies, since real polycrystals resisted up to several times as much.", "the_dilute_site": {"about": "In r²SCAN, PBEsol and RPBE, on r²SCAN's structures, scaled to each method's lattice, at a fixed length and at 0 K. A negative energy favours the boundary over the guest's lowest site in the bulk. In 20 tests, twice the area moved such an energy by about 0.04 eV on average (3 to 6% of the mean size), and by 0.2 eV at most. The lab check above isn't of these energies.", "sort": "in place of Al", "distance_from_the_boundary's_plane_A": 2.29, "segregation_energy_eV": {"r²SCAN": -0.03, "PBEsol": -0.03, "RPBE": -0.03}}, "by_coverage": [{"guests_per_nm2": 1.21, "guests'_spacing_along_their_rows_and_between_those_A": [9.8, 8.4], "doubts": ["Some of these results are doubtful; see the notes after them."], "results": {"r²SCAN": {"specific_resistance_fOhm_m2": 0.143, "conductance_per_fOhm_m2": 1.165, "perfect_crystal's_ballistic_conductance_per_fOhm_m2": 1.4, "percent_of_channels_reflected": 16.7, "program's_estimate_of_the_k_sum's_error_in_the_conductance_percent": 0.5}, "PBEsol": {"specific_resistance_fOhm_m2": 0.14, "conductance_per_fOhm_m2": 1.221, "perfect_crystal's_ballistic_conductance_per_fOhm_m2": 1.47, "percent_of_channels_reflected": 17.1, "program's_estimate_of_the_k_sum's_error_in_the_conductance_percent": 0.7}, "LAK": {"specific_resistance_fOhm_m2": 0.142, "conductance_per_fOhm_m2": 1.148, "perfect_crystal's_ballistic_conductance_per_fOhm_m2": 1.37, "percent_of_channels_reflected": 16.3, "program's_estimate_of_the_k_sum's_error_in_the_conductance_percent": 0.5}}, "clean_boundary's_specific_resistance_fOhm_m2": {"r²SCAN": 0.136, "PBEsol": 0.132, "LAK": 0.134}, "added_resistance_fOhm_m2": {"r²SCAN": 0.007, "PBEsol": 0.008, "LAK": 0.007}, "added_as_percent_of_the_clean": {"r²SCAN": 5, "PBEsol": 6, "LAK": 6}, "agreement": "All 3 methods with a value have it raise the resistance, by 5% to 6%.", "in_r²SCAN": {"guest's_neighbours_within_1.25_times_its_shortest_bonds_A": {"Al": [2.85, 2.85, 2.85, 2.86, 2.86, 2.86, 2.87, 2.87, 2.87, 2.87, 2.87, 2.87]}, "widening_over_the_clean_boundary_A": 0.04, "grains'_slide_from_the_start_A": 0.0, "largest_change_in_a_distance_under_3.5_A_from_the_start_A": 0.02, "guest's_Bader_charge_e": "left out, as the program doubted its basins"}, "notes_on_the_results": {"doubts": ["In r²SCAN and PBEsol and LAK this cell or the clean one lacks the second, refined self-consistent run, so their difference is less sure."]}}, {"guests_per_nm2": 2.89, "guests'_spacing_along_their_rows_and_between_those_A": [4.9, 7.1], "doubts": ["Some of these results are doubtful; see the notes after them."], "results": {"r²SCAN": {"specific_resistance_fOhm_m2": 0.154, "conductance_per_fOhm_m2": 1.15, "perfect_crystal's_ballistic_conductance_per_fOhm_m2": 1.4, "percent_of_channels_reflected": 17.7, "program's_estimate_of_the_k_sum's_error_in_the_conductance_percent": 0.6}, "PBEsol": {"specific_resistance_fOhm_m2": 0.149, "conductance_per_fOhm_m2": 1.207, "perfect_crystal's_ballistic_conductance_per_fOhm_m2": 1.47, "percent_of_channels_reflected": 18.0, "program's_estimate_of_the_k_sum's_error_in_the_conductance_percent": 0.5}, "LAK": {"specific_resistance_fOhm_m2": 0.154, "conductance_per_fOhm_m2": 1.133, "perfect_crystal's_ballistic_conductance_per_fOhm_m2": 1.37, "percent_of_channels_reflected": 17.4, "program's_estimate_of_the_k_sum's_error_in_the_conductance_percent": 0.6}}, "clean_boundary's_specific_resistance_fOhm_m2": {"r²SCAN": 0.136, "PBEsol": 0.132, "LAK": 0.134}, "added_resistance_fOhm_m2": {"r²SCAN": 0.018, "PBEsol": 0.018, "LAK": 0.02}, "added_as_percent_of_the_clean": {"r²SCAN": 13, "PBEsol": 14, "LAK": 15}, "agreement": "All 3 methods with a value have it raise the resistance, by 13% to 15%.", "in_r²SCAN": {"guest's_neighbours_within_1.25_times_its_shortest_bonds_A": {"Al": [2.84, 2.84, 2.84, 2.84, 2.85, 2.85, 2.87, 2.87, 2.87, 2.87, 2.87, 2.87]}, "widening_over_the_clean_boundary_A": 0.07, "grains'_slide_from_the_start_A": 0.01, "largest_change_in_a_distance_under_3.5_A_from_the_start_A": 0.11, "guest's_Bader_charge_e": "left out, as the program doubted its basins"}, "notes_on_the_results": {"doubts": ["In r²SCAN and PBEsol and LAK this cell or the clean one lacks the second, refined self-consistent run, so their difference is less sure."]}}, {"guests_per_nm2": 7.24, "guests'_spacing_along_their_rows_and_between_those_A": [2.8, 4.9], "doubts": ["Some of these results are doubtful; see the notes after them."], "results": {"r²SCAN": {"specific_resistance_fOhm_m2": 0.202, "conductance_per_fOhm_m2": 1.089, "perfect_crystal's_ballistic_conductance_per_fOhm_m2": 1.4, "percent_of_channels_reflected": 22.0, "program's_estimate_of_the_k_sum's_error_in_the_conductance_percent": 0.6}, "PBEsol": {"specific_resistance_fOhm_m2": 0.192, "conductance_per_fOhm_m2": 1.147, "perfect_crystal's_ballistic_conductance_per_fOhm_m2": 1.47, "percent_of_channels_reflected": 22.0, "program's_estimate_of_the_k_sum's_error_in_the_conductance_percent": 0.6}, "LAK": {"specific_resistance_fOhm_m2": 0.206, "conductance_per_fOhm_m2": 1.069, "perfect_crystal's_ballistic_conductance_per_fOhm_m2": 1.37, "percent_of_channels_reflected": 22.0, "program's_estimate_of_the_k_sum's_error_in_the_conductance_percent": 0.5}}, "clean_boundary's_specific_resistance_fOhm_m2": {"r²SCAN": 0.136, "PBEsol": 0.132, "LAK": 0.134}, "added_resistance_fOhm_m2": {"r²SCAN": 0.067, "PBEsol": 0.061, "LAK": 0.071}, "added_as_percent_of_the_clean": {"r²SCAN": 49, "PBEsol": 46, "LAK": 53}, "agreement": "All 3 methods with a value have it raise the resistance, by 46% to 53%.", "in_r²SCAN": {"guest's_neighbours_within_1.25_times_its_shortest_bonds_A": {"Al": [2.82, 2.82, 2.83, 2.83, 2.89, 2.89, 2.92, 2.92, 2.93, 2.93], "Mg": [2.82, 2.82]}, "widening_over_the_clean_boundary_A": 0.21, "grains'_slide_from_the_start_A": 0.02, "largest_change_in_a_distance_under_3.5_A_from_the_start_A": 0.11, "guest's_Bader_charge_e": "left out, as the program doubted its basins"}, "notes_on_the_results": {"doubts": ["In r²SCAN and PBEsol and LAK this cell or the clean one lacks the second, refined self-consistent run, so their difference is less sure."]}}], "the_boundary": {"about": "In r²SCAN, for the clean boundary in the periodic bicrystal. A bond joins atoms within 3.41 Å. An atom is disturbed if its neighbours lie, as a root mean square, over a tenth of the shortest bond from their places in either grain. So small an energy is sensitive to the k-points. ", "lattice_constants_A": [3.995, 3.995, 3.995], "energy_J_m2": 0.067, "excess_volume_A3_per_A2": 0.03, "repeat's_area_A2": 6.9, "the_boundary's_plane_is": "a mirror", "disturbed_atoms_per_nm2": 14.5, "net_bonds_missing_per_nm2": 0.0, "shortest_distances_A": {"bicrystal": {"Al–Al": 2.82}, "bulk": {"Al–Al": 2.82}}}, "structure_at_7.24_guests_per_nm2": {"guest's_place_among_the_atoms_between_counted_from_0": 7, "repeat_in_the_plane_A": [[2.8246, 0.0, 0.0], [0.0, 4.8924, 0.0]], "lower_crystal": {"fills_the_heights_below_A": 3.477, "vectors_A": [[1.4123, -2.4462, 0.0], [2.8246, 0.0, 0.0], [1.4123, -0.8154, 2.3063]], "atoms_A": [["Al", 0.71, 1.247, 6.936]]}, "atoms_between_A": [["Al", 2.122, 2.064, 4.64], ["Al", 0.71, 4.511, 4.637], ["Al", 2.122, 3.699, 6.948], ["Al", 0.71, 1.247, 6.949], ["Al", 0.71, 2.89, 9.241], ["Al", 2.122, 0.433, 9.264], ["Al", 0.71, 4.501, 11.629], ["Mg", 2.122, 2.053, 11.658], ["Al", 2.122, 3.679, 14.051], ["Al", 0.709, 1.209, 14.078], ["Al", 0.709, 4.478, 16.384], ["Al", 2.122, 2.039, 16.394], ["Al", 2.121, 0.407, 18.697], ["Al", 0.709, 2.854, 18.698], ["Al", 0.709, 1.225, 20.995], ["Al", 2.121, 3.671, 20.997], ["Al", 2.121, 2.043, 23.306], ["Al", 0.709, 4.49, 23.304]], "upper_crystal": {"fills_the_heights_above_A": 24.465, "vectors_A": [[-1.4123, 2.4462, 0.0], [-2.8246, 0.0, 0.0], [-1.4123, 0.8154, 2.3063]], "atoms_A": [["Al", 0.709, 1.23, 21.006]]}}, "notes_on_the_results": {"doubts": ["In r²SCAN the guest hardly binds to this boundary, if at all, so it wouldn't gather there. Its site lies 2.3 Å from the plane."]}, "run_times": ["r²SCAN relaxation between two leads, in our DFT code, 2 runs (15 to 30 atoms): 4 to 55 s each on 16 vCPUs (AMD EPYC, Intel Xeon).", "r²SCAN relaxation of a bicrystal and its third vector, in our DFT code, 2 runs (144 atoms): 38 to 56 s each on 32 vCPUs (AMD EPYC, Intel Xeon).", "r²SCAN relaxation between two leads, in our DFT code, 2 runs (75 to 180 atoms): 51 to 72 s each on 32 vCPUs (AMD EPYC, Intel Xeon).", "r²SCAN transmission in our DFT code, 2 runs (115 to 276 atoms): 1,188 to 3,045 s each on 32 vCPUs (AMD EPYC, Intel Xeon).", "PBEsol transmission in our DFT code, 2 runs (115 to 276 atoms): 729 to 5,987 s each on 32 vCPUs (AMD EPYC, Intel Xeon).", "transmission in our DFT code, with no result as it passed its time limit: 36,004 s on 32 vCPUs (AMD EPYC).", "LAK transmission in our DFT code (276 atoms): 574 s on one H100.", "r²SCAN transmission in our DFT code, 2 runs (23 to 46 atoms): 40 to 531 s each on 16 vCPUs (AMD EPYC 9755, Intel Xeon).", "PBEsol transmission in our DFT code, 2 runs (23 to 46 atoms): 42 to 644 s each on 16 vCPUs (AMD EPYC 9755, Intel Xeon).", "LAK transmission in our DFT code, 2 runs (23 to 46 atoms): 64 to 788 s each on 16 vCPUs (AMD EPYC, Intel Xeon 6975P-C).", "r²SCAN relaxation of a bicrystal and its third vector, in our DFT code, 4 runs (24 to 60 atoms): 10 to 51 s each on 16 vCPUs (AMD EPYC, Intel Xeon).", "LAK transmission in our DFT code (115 atoms): 1,166 s on 32 vCPUs (AMD EPYC)."]}